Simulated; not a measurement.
{"formula": "InCrSe3", "space_group": "Pnma", "property": "magnetic ordering temperature, exchange couplings and magnons", "method": {"name": "r²SCAN+rVV10 fit to collinear orders' energies, with a classical Monte Carlo", "program": "The DFT code and UppASD 6.0.2", "known_error": "On insulators in our tests, it came within a quarter of the measured ordering temperature for 8 of 17, and was mostly too high."}, "notes": ["The couplings are from the energies of collinear orders, with the relaxed crystal held. 18 runs were made, in cells of up to 60 atoms. The k-meshes have 27 to 56 points.", "The magnons are from linear spin-wave theory without anisotropy.", "The Curie–Weiss temperature is much rougher than an ordering temperature, and can have the wrong sign where couplings compete.", "A coupling's neighbours are the number of such pairs that an atom of its first site has, on average.", "With the same couplings, quantum spins S would have mean-field and Curie–Weiss temperatures (S + 1)/S times as large as these classical ones.", "For Cr, Mn, Fe and Ni, r²SCAN's couplings are about 1.2 to 2.2 times too strong (judging by Alaei et al., arXiv:2504.15764). Classical spins order too low, which partly hides that in the temperature.", "The remaining notes are on the crystal's structure and ground state.", "Without a U, the gap in r²SCAN+rVV10 of a compound with moments on an open d shell can be several times too narrow.", "r²SCAN+rVV10 can choose the wrong magnetic order, or give one to a crystal that really has none."], "structure": {"cell": {"a": 10.581, "b": 3.862, "c": 12.696}, "sites": [["In", "4c", 0.2238, 0.25, 0.1985], ["Cr", "4c", 0.4099, 0.25, 0.8911], ["Se", "4c", 0.2514, 0.25, 0.4004], ["Se", "4c", 0.4359, 0.25, 0.6861], ["Se", "4c", 0.4304, 0.25, 0.0911]], "relaxed_in": "r²SCAN+rVV10", "starting_structure": "a calculated one from the Alexandria database"}, "values": {"neel_temperature_K": 109, "mean_field_temperature_K": 226, "curie_weiss_temperature_K": 190, "model_keeps_the_order": true, "magnon_bandwidth_meV": 67, "fastest_magnon_speed_km_per_s": 5.0, "slowest_magnon_speed_km_per_s": 2.4, "mean_spins_with_what_they_induce_μB": {"Cr": 3.0}, "chief_couplings": [{"pair": "Cr–Cr", "distance_Å": 3.87, "neighbours": 2, "spins": "parallel", "J_meV": 20.0}, {"pair": "Cr–Cr", "distance_Å": 3.87, "neighbours": 2, "spins": "parallel", "J_meV": 8.0}, {"pair": "Cr–Cr", "distance_Å": 6.39, "neighbours": 2, "spins": "opposed", "J_meV": -0.9}, {"pair": "Cr–Cr", "distance_Å": 6.7, "neighbours": 2, "spins": "parallel", "J_meV": 0.25}, {"pair": "Cr–Cr", "distance_Å": 7.45, "neighbours": 4, "spins": "opposed", "J_meV": -0.6}, {"pair": "Cr–Cr", "distance_Å": 7.47, "neighbours": 4, "spins": "opposed", "J_meV": -0.09}, {"pair": "Cr–Cr", "distance_Å": 7.72, "neighbours": 2, "spins": "parallel", "J_meV": -1.4}]}, "ground_state": {"method": "r²SCAN+rVV10", "program": "dft", "energy_above_hull_meV_per_atom": 31, "magnetic_order": "antiferromagnetic"}, "notes_on_the_results": {"notes": ["They are fitted to E = −Σ J e·e over pairs of unit vectors, so a positive J favours parallel spins. There are 7 couplings, out to 7.7 Å, which take in those of longer bonds. The fit misses the energies by 0.08 meV per spin, where those energies span 51 meV per spin.", "All of one atom's couplings add up to: Cr +58.4 meV. In such a sum each counts as positive where it favours this order. In the model, parallel spins lie 4.6 meV per spin above this order, with the structure held.", "In the model this order is stable against every small turn, so no spiral, canting or other order lies lower."]}, "run_times": {"this_property": ["r²SCAN+rVV10 single point, 11 runs (spin-polarised): from 55 s (20 atoms, 56 k-points) to 12 min (40 atoms, 28 k-points) on 4 vCPUs (Intel Xeon), summing to 36 min.", "r²SCAN+rVV10 single point, 7 runs (spin-polarised): from 87 s (40 atoms, 45 k-points) to 13 min (60 atoms, 3×3×3 k-mesh) on 16 vCPUs (Intel Xeon), summing to 55 min.", "UppASD, classical Heisenberg Monte Carlo temperature scan with the model's ground state and spin waves (4 spins and 36 couplings per cell, supercells of some thousands of spins): 44 s on 16 vCPUs (AMD EPYC).", "Together these used 17 vCPU-hours."]}}